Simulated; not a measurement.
{"film": "amorphous InGaZnO₄", "defect": "an added H₂ molecule", "series": "H₂ molecules in amorphous InGaZnO₄, from site to site", "method": "Plane-wave PAW DFT in our DFT code, at the one k-point (¼, ¼, ¼) and at the film's own fixed lattice. r²SCAN found the structures, with the middle of a smooth cutoff at 330 eV in the searches and then at 540 eV. HSE06, DD-PBE0 and HISS are single points at those structures, at 510 eV. DD-PBE0 has 1/ε∞ = 0.276 of exact exchange, by the film's calculated ε∞, and HISS is a double range-separated hybrid. An even number of electrons was relaxed without spin, and then tested for a lower magnetic state in r²SCAN, but in the hybrids only at saddles with a narrow gap. \"HSE06, relaxed\" is no single point, but has each structure converged again in HSE06. At each charge DFT relaxed starting structures about the site, and for a full shell that stayed there a learned potential proposed more. The lowest form at the site was taken, which needn't be the lowest in the cell. Where hops were searched, it then settled, step by step, into any lower minimum that it reaches with its electrons kept, either over less than 0.2 eV or, if that minimum is no hop away, by a way no higher than its lowest hop. Values are for the settled form unless they say otherwise. Only intact H₂ was searched, and a split pair may lie lower. Its turning is treated as a harmonic vibration, which is crude in a wide void. A formation energy has the Fermi level at the conduction edge, counts O from ½O₂ and H from ½H₂ at rest, and has Kumagai and Oba's correction for a charge's images. A level (q/q′) is the Fermi level at which those charges tie. Levels are counted from the same method's conduction edge in the perfect cell, with its atoms at rest, so a negative one is in the gap and a positive one in the band. That edge is at Γ, from a 2×2×2 mesh. Electrons that spread over more than a quarter of the atoms are the band's, and give no value. Atoms' shares and charges, lengths and harmonic wavenumbers are r²SCAN's. A free energy adds the ideal gas and three modes for each atom that comes or goes, and no other change in the film's vibrations or edges. To see whether the glass itself had relaxed, each full shell's form was undone, with any missing O put back in the best of up to 25 holes. A form one hop away wasn't, and may include such a gain. It's the end of one of the lowest few hops, and others may end lower. In, Ga and Zn count as bonded to O within 2.65, 2.35 and 2.5 Å, and to H within 2.45, 2.2 and 2.25. A bond to O is broken or made if it passes that by 0.15 Å on both sides. Coordinates are in Å from the O, the vacant site, the H or the middle of two H.", "film's_making": "The film is modelled by 8 cubic, periodic and stoichiometric cells of 168 atoms, with no surface and no hydrogen of their own. A learned potential cooled each from a melt, at 10 K/ps from 1,900 to 700 K, at no pressure. r²SCAN relaxed the cells to zero pressure, though a cube keeps a shear stress of about 1 GPa, and aged them: it put a vacancy (neutral, and +2) or a proton at each O, or a hydride beside each metal atom, relaxed, undid that and relaxed again, and kept any form that was over 0.04 eV lower with no O–O or metal–metal bond. A wider search can still find lower ones. A sputtered or ALD film isn't made so, and its structure may differ.", "known_errors": "At 34 sites r²SCAN's search was repeated with twice the effort and another seed. Of their 60 forms, 49 kept their energy within 0.05 eV. Seven came out lower, by up to 0.4 eV (about 30% of r²SCAN's gap), and four higher, by up to 0.75. Forms in five compositions were relaxed again in cells eight times as large, in r²SCAN at the lower cutoff and with no new search. Some bare vacancies then gave their electrons to the band, and fell by 0.4 to 1.5 eV (30% of r²SCAN's gap or more), so the small cell can hold forms that a film wouldn't. They were all three neutral ones whose filled level lay within 0.3 eV of the conduction edge, three of 13 from there to 0.7, and seven of nine at +1 within 0.6, but none of 13 deeper forms. With electrons kept at the defect, 39 levels moved by 0.05 eV (root mean square; 4% of that gap), and 81 formation energies by 0.06, but 20 others, in which more than five atoms move over 0.5 Å, by 0.18 (15%). At the same structures, 16 r²SCAN levels differed in VASP by 0.04 eV, and 40 formation energies by 0.07 (root mean squares; 3 and 5% of the gap). From each method's conduction edge, 29 levels lay on average 0.57 eV higher in r²SCAN than in the RPA with G₀W₀'s edge, and 0.40 higher in HSE06 (19 and 14% of G₀W₀'s gap). DD-PBE0's and HISS's differed from the RPA's by 2 and 5% of it (root mean squares), though their gaps are 17% wider.", "lab_check": "We found no measured energy of H₂ in such a film, so that is unchecked. In crystalline ZnO, r²SCAN's harmonic H–H stretch was 1.4% under the one that measured lines imply.", "cell": {"atoms": "In24 Ga24 Zn24 O96", "side_Å": 12.96, "film's_density_g/cm³": 5.84}, "site": "cell 4, site 75, an O that was chosen beside its cell's widest void", "cell's_gap_eV": {"r²SCAN": 1.54, "HSE06": 2.65, "DD-PBE0": 3.6, "HISS": 3.55, "HSE06, relaxed": 2.73}, "charges": [{"charge": "0", "starting_structures": "33, of which 4 went to another place or bonding", "hydrogen_is": "H₂", "hydrogen": [{"nearest_O_Å": 2.258, "other_H_Å": 0.752, "Bader_charge_e": 0.05}, {"nearest_O_Å": 2.638, "other_H_Å": 0.752, "Bader_charge_e": -0.05}], "from_the_chosen_site_Å": 2.62, "film's_change": {"furthest_move": "O by 0.14 Å"}, "atoms_within_3.5_Å_xyz": "H -0.01 -0.16 0.34; H 0.01 0.16 -0.34; In -2.29 1.10 0.08; O 0.52 -0.90 2.40; O -0.90 2.52 0.44; O 2.13 -0.91 -1.49; O -1.12 -2.60 -0.49; In 0.91 -2.60 -1.38; O -2.50 0.09 1.90; O -2.61 -0.03 -1.76; O -0.24 -1.48 -2.80; Ga -1.85 -1.77 -1.93; O 0.03 1.67 -2.90; Zn -1.33 -1.17 2.90; In 1.97 0.70 -2.68", "H's_wavenumbers_cm⁻¹": [4237, 595, 479, 333, 290, 275], "formation_energy_eV": {"r²SCAN": 0.03, "HSE06": 0.12, "DD-PBE0": 0.11, "HISS": 0.05, "HSE06, relaxed": 0.13}, "a_lower_form_one_hop_away": {"hop": "from H₂ to one H on metal and a hydroxyl", "barrier_in_r²SCAN_eV": 0.46, "formation_energy_eV": {"r²SCAN": -0.04, "HSE06": -0.03, "DD-PBE0": -0.05, "HISS": -0.05, "HSE06, relaxed": -0.03}}, "to_add_for_a_free_energy_eV": {"for its H, against 0.05 bar of H₂": {"100 °C": 0.58, "250 °C": 0.78, "400 °C": 0.98}}}], "note_on_the_runs": "A run of rough relaxations has up to four, with the time of all and the steps of the longest.", "run_times": ["rough r²SCAN relaxations of a search, in our DFT code, 6 runs (168 to 170 atoms): 55 to 719 s each on 4 vCPUs (AMD EPYC).", "relaxations with a learned potential, and not DFT (170 atoms): 6 s on one shared H100.", "rough r²SCAN relaxations of a search, in our DFT code, 5 runs (168 to 170 atoms): 62 to 350 s each on 8 vCPUs (AMD EPYC, Intel Xeon).", "r²SCAN relaxation and single point, in our DFT code (170 atoms): 256 s on 8 vCPUs (AMD EPYC).", "single points in HSE06, DD-PBE0, HISS, with the search for lower states, in our DFT code, 2 runs (168 to 170 atoms): 51 to 83 s each on one H200.", "HSE06 relaxation and single point, in our DFT code, 2 runs (168 to 170 atoms): 24 to 25 s each on one H200.", "r²SCAN force constants by finite differences, in our DFT code (170 atoms): 470 s on 8 vCPUs (Intel Xeon).", "the molecule H₂ in each method, in our DFT code (2 atoms): 114 s on 8 vCPUs (AMD EPYC).", "r²SCAN relaxation and single point, in our DFT code (168 atoms): 13 s on one H200.", "single points in r²SCAN, HSE06, DD-PBE0, HISS, with the search for lower states, in our DFT code (168 atoms): 118 s on one H200.", "single points in HSE06, with the search for lower states, in our DFT code (168 atoms): 38 s on one H200."]}